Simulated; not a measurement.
{"formula": "FeTiO3", "space_group": "P-1", "property": "the elastic constants, and the bulk, shear and Young's moduli, in a hybrid", "method": {"name": "small strains in a hybrid, starting from the crystal as relaxed in B3LYP", "program": "dft", "run_in": "B3LYP", "as_run": ["The DFT code strained the relaxed crystal in B3LYP. Its stresses aren't corrected for its coarse k-mesh, since we make no such correction for a magnetic insulator."], "by_quantity": ["bulk modulus: B3LYP, Hill's mean", "elastic constant C₁₁, elastic constant C₁₂, elastic constant C₁₃, elastic constant C₃₃, elastic constant C₄₄, elastic constant C₆₆: B3LYP; in the listed cell's axes, as a mean over any domains of the calculated P-1 structure"], "in_general": "The crystal is strained slightly along each independent direction, in the hybrid that relaxed it and its own magnetic order. Each cell's atoms are relaxed on a coarse k-mesh, and r²SCAN's change of stress on a fine one corrects for that, except in a magnetic or correlated insulator, or where a strain nearly closes r²SCAN's gap. The moduli are Hill's means at 0 K. The DFT code relaxes the crystal and each strained cell's atoms, and gives the stresses. Our own scripts combine them and fit the constants."}, "notes": ["The DFT code strained the relaxed crystal in B3LYP. Its stresses aren't corrected for its coarse k-mesh, since we make no such correction for a magnetic insulator."], "structure": {"cell": {"a": 5.089, "b": 5.108, "c": 5.51, "alpha": 92.44, "beta": 114.63, "gamma": 118.94}, "sites": [["Fe", "2i", 0.2141, 0.3543, 0.0673], ["Ti", "2i", 0.211, 0.8539, 0.5618], ["O", "2i", 0.0022, 0.5666, 0.731], ["O", "2i", 0.2717, 0.2178, 0.7402], ["O", "2i", 0.3449, 0.0549, 0.2753]], "relaxed_in": "B3LYP", "starting_structure": "a measured one from the Crystallography Open Database"}, "values": {"bulk_modulus_in_GPa": 164, "shear_modulus_in_GPa": 64, "Young's_modulus_in_GPa": 169}, "notes_on_the_results": {"notes": ["Elastic constants in GPa (atoms relaxed under strains of about 1%, x along a and y in the plane of a and b): C₁₁ = 326, C₁₂ = 147, C₁₃ = 112, C₂₂ = 277, C₂₃ = 98.4, C₃₃ = 240, C₄₄ = 51.1, C₅₅ = 48.0, C₆₆ = 77.3, C₁₄ = −4.7, C₁₅ = −38.5, C₁₆ = −4.1, C₂₄ = 11.8, C₂₅ = −14.7, C₂₆ = −0.1, C₃₄ = 4.8, C₃₅ = −24.0, C₃₆ = −0.2, C₄₅ = −3.7, C₄₆ = 5.2, C₅₆ = −7.7.", "A polycrystal, by Hill's mean: bulk modulus 164 GPa, shear modulus 63.7 GPa, Young's modulus 169 GPa, Poisson's ratio 0.33."]}, "run_times": {"this_calculation": ["B3LYP relaxation in a fixed cell for the elastic constants, 13 runs (20 atoms, 75 k-points, spin-polarised): from 40 min (2 steps) to 2.1 h (7 steps) on 16 vCPUs, summing to 16 h."]}}